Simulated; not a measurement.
{"formula": "URh6Si4", "space_group": "P-6m2", "property": "optical response and colour of a metal", "method": {"name": "r²SCAN", "program": "dft", "known_error": "In our tests on 21 metals, its reflectance near 633 nm missed the measured one by 4 percentage points in the median, but by 19 to 28 in copper, TiN and AuAl₂, and in an earlier test by 38 in VN."}, "notes": ["The spectrum is that of independent particles, without local fields or spin–orbit coupling. The free electrons' damping isn't calculated, but taken as 0.1 eV. The transitions between bands are smeared by 0.1 eV, and their lifetimes, which would smooth peaks and dips, are left out.", "A reflectance is a flat surface's at normal incidence, and the colour is that of its mirror reflection in daylight. They and ε are means over polarisations. The film is free-standing and has that mean ε, and the sunlight is AM1.5G. The sphere is far smaller than the wavelength, and a value for a range is a mean over photon energy.", "These are the figures of the magnetic order that is given, and can change much with that order. The plasma energy and colour can be far off if the moments are false. Correlation, which makes the electrons of a narrow f band heavier, is left out, so the real plasma energies are probably lower. r²SCAN misplaces the f levels of uranium, so the transitions from or to them are unreliable.", "The lowest plasmon is taken as the first energy at which ε₁ rises through zero with an ε₂ under 2, or under 5 if that zero is sharp. The strongest peak of energy loss can lie far higher. Over 8 eV ε₁ often grazes zero, so the plasmon can be many eV wide, and another zero could have counted. Its energy hasn't been tested against measurement.", "The remaining notes are on the crystal's structure and ground state.", "A partly filled 5f shell has several states in r²SCAN, and a calculation can end in one that is up to 0.1 eV per atom above the lowest, with another gap and another ranking of the magnetic orders. In our tests, r²SCAN's volumes for metals with moments on uranium ran from 4% too small to 7% too large.", "DFT can miss strong correlation in the 5f bands of uranium, so the real states at the Fermi level may be quite different.", "r²SCAN can give a metal moments that are too large, or that the real one lacks, and can choose the wrong order."], "caution": "The crystal's structure or ground state is in some doubt; see the notes after the results.", "values": {"unscreened_plasma_energy_of_free_electrons_eV": 3.02, "least_unscreened_plasma_energy_over_polarisations_eV": 2.79, "polarisation_of_plasmon_and_onset": "along c", "lowest_plasmon_eV": 18.83, "interband_onset_eV": null, "reflectance_percent": {"450 nm": 49, "550 nm": 53, "633 nm": 56, "650 nm": 56}, "permittivity_at_633_nm": {"ε1": 3.9, "ε2": 26}, "interband_ε2": {"0.5 eV": 38, "0.75 eV": 33, "1 eV": 33, "1.25 eV": 26, "1.5 eV": 25, "2 eV": 25, "3 eV": 15, "5 eV": 8.8}, "colour_CIELAB": {"L*": 78, "a*": 2, "b*": 4, "C*": 5}, "sunlight_absorbed_by_an_opaque_piece_percent": 46, "daylight_through_a_10_nm_film_percent": 21, "width_of_hyperbolic_range_eV": 0.0, "absorption_of_a_small_sphere_in_water_um2_per_um3": {"400 to 700 nm": 13, "700 to 1350 nm": 4.2}, "mean_interband_ε2_from_800_to_2500_nm": 31}, "structure": {"cell": {"a": 6.995, "c": 3.754}, "sites": [["U", "1a", 0, 0, 0], ["Rh", "3j", 0.5326, 0.4674, 0], ["Rh", "3k", 0.1973, 0.8027, 0.5], ["Si", "1c", "1/3", "2/3", 0], ["Si", "3k", 0.7982, 0.2018, 0.5]], "relaxed_in": "r²SCAN", "starting_structure": "a calculated one from the Alexandria database"}, "ground_state": {"method": "r²SCAN", "program": "dft", "energy_above_hull_meV_per_atom": 0, "magnetic_order": "ferromagnetic"}, "notes_on_the_results": {"notes": ["The free electrons' plasma energy is 3.02 eV (2.8 across c and 3.4 along c). The plasmon is given for light polarised along c, where the crystal conducts best. That polarisation's ε₁ first rises through zero at 0.63 eV, but with an ε₂ of 28 that is too damped to count as a plasmon. The lowest zero that is sharp, or has little loss, is the plasmon at 18.83 eV.", "For light polarised along c, the ε₂ of the transitions between bands is already over 1 at 0.3 eV, the lowest energy that is looked at, so no onset is given. A clear window, in which it stays under 1 just above the plasmon, is looked for only where the plasmon lies under 5 eV.", "At 633 nm, depending on the polarisation, it reflects 59% across c and 51% along c, a contrast of 8 points.", "The absorption of a small sphere of it in water has no strong, clear peak between 0.5 and 5 eV, but rises to 47 μm² per μm³ by 5 eV. The sphere's plasmon needs ε₁ near −3.5 and a small ε₂.", "From 4.40 eV to 6.58 eV, ε₁ is negative for one polarisation and positive for another, and that is the widest of several such stretches. But to count as hyperbolic it has to be larger in size than ε₂ in both, and no such range is 0.05 eV wide. Within that stretch it comes nearest at 5.80 eV, where ε is 1.4 + 8.4i across c and −1.2 + 8.0i along c.", "The remaining notes are on the crystal's structure and ground state.", "The ground state's moments on uranium are the spins alone, without the orbital moments that spin–orbit coupling brings. The real moments on uranium, and their order, may be quite different, and in many such metals they vanish."]}, "run_times": {"this_property": ["r²SCAN single point with independent-particle optics (11 atoms, 768 k-points, 92 empty bands, k·p interpolation between the k-points, spin-polarised): 41 min on 16 vCPUs (Intel Xeon)."]}}